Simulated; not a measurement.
{"material": "amorphous Hf₇₇Si₂₃ oxynitride with 25% N", "family": "amorphous high-κ oxides", "design": {"base": "Hf", "second": "Si", "second_percent": 23, "third": null, "third_percent": 0, "fourth": null, "fourth_percent": 0, "nitrogen": 25}, "nominal_atomic_percent": {"Hf": 27.72, "N": 16.0, "O": 48.0, "Si": 8.28}, "method": "One cell of this glass, which learned potentials quenched from the melt and DFT then relaxed. One cell's values scatter about the glass's. Springs kept the hot anions from pairing. So fast a quench leaves more disorder than a real glass has, and the composition may really crystallise or unmix. VASP then calculated the cells in r²SCAN+rVV10 at one k-point, without spin. A cell counts as relaxed if no force is over 0.15 eV/Å. A learned potential proposes how the ions follow a strain or a field, and directions in which it slides are pinned. That can leave one cell's modulus a fifth too high. The moduli are Voigt's averages, an upper bound. Neighbours are counted within 1.32 times the cation's usual distance to its three nearest anions, and their means are over the cations. The mean bond length averages each kind of bond's median. The formation energy is from the elements' crystals and molecules, whose runs had their own cutoff and k-meshes, with no correction. The electrons' responses are plain r²SCAN's. The spectrum is of independent electrons on a finer mesh, with the empty bands raised by HSE06's shift. Tauc's line is fitted where α is 30,000 to 200,000 per cm, and no gap is given where it ends well below the cells' lowest transitions. The index is at 633 nm, from ε∞ in a finite field, with that spectrum's dispersion.", "check_against_measurements": {"summary": "Against measurements on dense films and bulk glasses of oxides and oxynitrides, this method's mean error, and its root-mean-square error in a change, were: density 1% low and 5% (45 cases); Young's modulus 18% low and 21% (29 cases); index 1% high and 3% (34 cases); dielectric constant κ 3% low and 37% (76 cases); Tauc gap 13% low and 23% (31 cases, and 1 with no value). Over amorphous materials of all sorts, they were 1% high and 2% for 50 bond lengths, and 1% high and 13% for 53 coordination numbers. No formation energy or thermal conductivity was compared.", "properties": {"density": {"bar": "met", "least_change_taken_as_resolved": "12%"}, "Young's modulus": {"bar": "missed, with an error in a change of 21% (23% among films), against a bar of 11% and 64% for predicting no change", "least_change_taken_as_resolved": "26%"}, "refractive index": {"bar": "missed, with an error in a change of 4.1% among films, against a bar of 3.5% and 19% for predicting no change", "least_change_taken_as_resolved": "7%"}, "dielectric constant κ": {"bar": "missed, with an error in a change of 37% (45% among films), against a bar of 15% and 90% for predicting no change", "least_change_taken_as_resolved": "57%"}, "Tauc gap": {"bar": "missed, with an error in a change of 23%, against a bar of 9% and 39% for predicting no change", "least_change_taken_as_resolved": "26%"}, "mean bond length": {"bar": "missed, with an error in a change of 2.7% among films, against a bar of 2% and 22% for predicting no change", "least_change_taken_as_resolved": "4%"}, "mean coordination number": {"bar": "missed, with an error in a change of 13% (15% among films), against a bar of 10% and 69% for predicting no change", "least_change_taken_as_resolved": "17%"}}}, "atoms_in_the_cell": {"Hf": 27, "N": 16, "O": 48, "Si": 9}, "density_g_per_cm3": 7.986, "youngs_modulus_gpa": 141.179, "mean_coordination": 5.472, "mean_bond_length_angstrom": 2.034, "formation_energy_ev_per_atom": -2.984, "bulk_modulus_gpa": 139.425, "shear_modulus_gpa": 53.026, "failures": [], "structure_from_the_learned_potential": {"cubic_cell_side_angstrom": 10.825, "positions_angstrom": {"Hf": [[0.219, 1.53, 2.149], [4.905, 2.038, 9.787], [1.086, 4.721, 3.102], [6.542, 7.393, 0.606], [3.425, 5.445, 5.995], [4.426, 6.778, 3.224], [10.508, 7.444, 0.551], [5.866, 9.651, 8.702], [8.769, 10.269, 3.119], [1.393, 8.058, 3.132], [0.572, 10.323, 5.075], [4.486, 3.477, 2.331], [8.22, 3.475, 2.439], [6.095, 0.904, 6.426], [1.469, 5.485, 8.819], [2.446, 0.58, 7.773], [6.203, 4.624, 8.565], [2.927, 8.223, 10.4], [0.028, 6.67, 6.115], [3.597, 10.656, 3.769], [8.312, 8.864, 6.057], [3.114, 8.424, 6.632], [0.893, 3.407, 6.46], [6.592, 4.152, 5.167], [8.355, 6.993, 3.171], [0.277, 8.945, 8.439], [8.539, 10.028, 0.105]], "N": [[4.507, 5.413, 1.506], [4.814, 8.138, 7.865], [8.968, 1.655, 3.277], [1.479, 0.449, 3.48], [5.361, 2.149, 0.989], [10.617, 5.006, 7.561], [7.104, 10.14, 7.217], [1.997, 6.791, 7.09], [4.323, 7.343, 5.39], [4.534, 3.997, 9.715], [8.14, 5.223, 9.155], [9.832, 8.088, 7.243], [9.273, 10.683, 5.19], [8.648, 8.092, 1.341], [5.313, 5.397, 6.867], [6.648, 2.557, 8.752]], "O": [[0.966, 7.359, 9.609], [5.24, 0.02, 4.965], [6.414, 3.181, 3.291], [10.537, 9.218, 3.381], [4.992, 2.813, 5.934], [7.164, 10.707, 1.614], [10.17, 9.198, 10.138], [6.334, 7.183, 2.652], [3.142, 6.267, 10.06], [8.07, 4.95, 3.854], [0.087, 6.528, 2.389], [1.578, 3.946, 10.07], [7.744, 8.795, 4.009], [2.393, 6.272, 3.582], [10.393, 3.578, 2.363], [0.727, 1.679, 0.247], [0.376, 4.879, 5.014], [5.812, 6.11, 10.054], [4.54, 10.636, 2.062], [9.284, 2.917, 8.413], [7.165, 8.755, 10.015], [2.401, 3.548, 2.243], [9.445, 7.134, 4.811], [7.885, 4.494, 6.733], [4.826, 4.975, 4.216], [2.474, 9.444, 8.752], [7.919, 5.407, 1.205], [4.701, 8.258, 0.41], [3.882, 1.953, 3.757], [10.363, 2.232, 5.615], [5.511, 0.032, 10.393], [7.033, 7.342, 6.229], [2.887, 1.475, 9.652], [9.86, 0.032, 1.446], [3.341, 8.635, 3.218], [1.021, 2.086, 8.276], [2.496, 4.329, 7.465], [2.771, 10.259, 5.849], [7.593, 2.13, 5.595], [2.499, 1.866, 6.199], [0.658, 10.517, 7.222], [2.56, 3.857, 4.941], [1.219, 8.34, 5.184], [4.626, 0.531, 7.91], [10.212, 5.574, 10.722], [1.563, 8.365, 1.062], [8.449, 0.793, 9.805], [8.52, 3.228, 0.107]], "Si": [[9.028, 1.546, 4.997], [5.521, 7.12, 6.648], [8.178, 2.32, 9.444], [5.674, 0.474, 1.171], [8.731, 4.908, 10.682], [1.487, 2.376, 9.848], [9.037, 4.475, 7.898], [3.557, 2.57, 5.19], [4.411, 5.367, 10.656]]}}, "structure_relaxed_by_dft": {"cubic_cell_side_angstrom": 10.803, "positions_angstrom": {"Hf": [[0.215, 1.534, 2.145], [4.894, 2.017, 9.752], [1.084, 4.704, 3.094], [6.553, 7.346, 0.608], [3.407, 5.434, 5.95], [4.415, 6.792, 3.198], [10.499, 7.424, 0.544], [5.855, 9.623, 8.693], [8.74, 10.249, 3.115], [1.385, 8.043, 3.132], [0.55, 10.302, 5.08], [4.476, 3.459, 2.323], [8.183, 3.455, 2.414], [6.114, 0.947, 6.465], [1.489, 5.477, 8.806], [2.448, 0.583, 7.762], [6.187, 4.617, 8.529], [2.928, 8.202, 10.379], [0.029, 6.658, 6.11], [3.596, 10.643, 3.793], [8.297, 8.85, 6.046], [3.102, 8.416, 6.606], [0.897, 3.401, 6.441], [6.573, 4.164, 5.146], [8.347, 6.983, 3.176], [0.288, 8.941, 8.431], [8.519, 10.003, 0.11]], "N": [[4.485, 5.392, 1.501], [4.814, 8.11, 7.853], [8.948, 1.662, 3.262], [1.457, 0.451, 3.491], [5.374, 2.147, 0.985], [10.609, 4.996, 7.547], [7.106, 10.136, 7.225], [1.996, 6.778, 7.079], [4.322, 7.337, 5.367], [4.525, 3.98, 9.673], [8.126, 5.212, 9.129], [9.825, 8.082, 7.235], [9.229, 10.67, 5.185], [8.637, 8.077, 1.348], [5.301, 5.386, 6.83], [6.631, 2.522, 8.675]], "O": [[0.979, 7.353, 9.591], [5.22, 0.059, 5.005], [6.393, 3.17, 3.288], [10.502, 9.188, 3.409], [4.978, 2.835, 5.93], [7.154, 10.684, 1.621], [10.131, 9.155, 10.117], [6.329, 7.155, 2.648], [3.148, 6.254, 10.023], [8.046, 4.943, 3.829], [0.078, 6.515, 2.392], [1.586, 3.945, 10.06], [7.721, 8.776, 4.008], [2.392, 6.254, 3.569], [10.354, 3.577, 2.363], [0.69, 1.67, 0.228], [0.384, 4.879, 5.005], [5.801, 6.091, 10.019], [4.533, 10.62, 2.082], [9.272, 2.913, 8.384], [7.139, 8.725, 10.005], [2.376, 3.504, 2.227], [9.429, 7.132, 4.818], [7.868, 4.504, 6.712], [4.799, 4.966, 4.183], [2.493, 9.424, 8.721], [7.884, 5.401, 1.177], [4.677, 8.192, 0.46], [3.874, 1.948, 3.744], [10.367, 2.216, 5.581], [5.483, 0.018, 10.391], [7.023, 7.323, 6.209], [2.874, 1.473, 9.649], [9.85, 0.012, 1.452], [3.328, 8.628, 3.223], [1.022, 2.099, 8.253], [2.5, 4.322, 7.433], [2.753, 10.253, 5.834], [7.584, 2.155, 5.578], [2.51, 1.869, 6.204], [0.651, 10.519, 7.223], [2.541, 3.839, 4.906], [1.252, 8.32, 5.183], [4.628, 0.543, 7.923], [10.203, 5.55, 10.705], [1.566, 8.334, 1.065], [8.429, 0.778, 9.774], [8.487, 3.21, 0.094]], "Si": [[9.009, 1.553, 4.978], [5.509, 7.104, 6.628], [8.155, 2.301, 9.396], [5.665, 0.472, 1.182], [8.719, 4.89, 10.649], [1.473, 2.376, 9.829], [9.025, 4.475, 7.872], [3.554, 2.566, 5.18], [4.406, 5.343, 10.629]]}}, "run_times": ["melt and quench on the learned potential PET-MAD-S 1.6 (with VASP's single points, to correct its pressure), 6 runs (100 atoms): 3,628 to 6,897 s each on 4 vCPUs (AMD EPYC, Intel Xeon).", "r²SCAN+rVV10 relaxation in VASP, 6 runs (100 atoms): 269 to 921 s each on 16 vCPUs (AMD EPYC, Intel Xeon).", "r²SCAN response to a field in VASP, 4 runs (100 atoms): 851 to 4,048 s each on 16 vCPUs (AMD EPYC, Intel Xeon).", "r²SCAN+rVV10 force constants in VASP, 4 runs (100 atoms): 481 to 1,805 s each on 16 vCPUs (AMD EPYC, Intel Xeon).", "r²SCAN+rVV10 elastic constants in VASP, 6 runs (100 atoms): 765 to 1,446 s each on 16 vCPUs (AMD EPYC, Intel Xeon).", "HSE06 levels in VASP, 4 runs (100 atoms): 170 to 264 s each on 16 vCPUs (AMD EPYC, Intel Xeon).", "r²SCAN optical spectrum in VASP, 4 runs (100 atoms): 527 to 1,026 s each on 16 vCPUs (AMD EPYC, Intel Xeon)."]}